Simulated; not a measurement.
{"formula": "TiMnAs", "space_group": "P-62m", "property": "magnetocrystalline anisotropy and orbital moments", "method": {"name": "r²SCAN with spin–orbit coupling, in the projected form, by second variation, summed by tetrahedra, without the spins' canting", "program": "dft", "known_error": "On 20 ferromagnetic metals in our tests, given their measured structures and orders, it had the measured easy direction for 16 and the anisotropy constant within a factor of two for 10, but another order can reverse its sign. r²SCAN has no unique form for spins that can tilt. On 60 random magnets with small cells, in the DFT code but with smearing, older PAW data and coarser k-meshes, the spin–orbit part in its multicollinear form, which we trust less, differed from the projected form's by a median of 21%, and had the other sign for 6."}, "notes": ["The anisotropy is for 0 K, and includes the dipolar energy. We haven't tested the orbital moments against measurements.", "The remaining notes are on the crystal's structure and ground state.", "r²SCAN can give a metal moments that are too large, or that the real one lacks, and can choose the wrong order.", "r²SCAN's large moments on Mn made several metals' volumes over 5% too large in our tests."], "caution": "The crystal's structure or ground state is in some doubt; see the notes after the results.", "structure": {"cell": {"a": 6.561, "c": 3.543}, "sites": [["Ti", "3f", 0.4104, 0, 0], ["Mn", "3g", 0.7452, 0, 0.5], ["As", "1a", 0, 0, 0], ["As", "2d", "1/3", "2/3", 0.5]], "relaxed_in": "r²SCAN", "starting_structure": "a calculated one from the Materials Project"}, "values": {"anisotropy_constant_MJ_per_m3": 0.14, "anisotropy_energy_meV_per_magnetic_atom": 0.039, "easy_axis": "c", "hard_axis": "b", "direction_is_clear_of_the_k_point_error": true, "spin_magnetisation_T": 0.2, "orbital_moments_μB": {"spins along c": {"Ti": -0.006, "Mn": 0.02}, "spins along [210]": {"Ti": -0.005, "Mn": 0.019}}}, "ground_state": {"method": "r²SCAN", "program": "dft", "energy_above_hull_meV_per_atom": 25, "magnetic_order": "ferrimagnetic", "kind_of_order_is_decided_in_this_method": false}, "notes_on_the_results": {"notes": ["In the calculated order, spins are opposed in 2/3 of the Mn–Mn pairs at 2.90 Å and in none at 3.54 Å. The real crystal's pattern can be another.", "Spin–orbit coupling is added to the collinear state by second variation. In r²SCAN the spin moments within atomic spheres are Ti −0.07 and −0.33; Mn 3.04 and −3.01 μB. The magnetic atoms are taken to be those of Mn.", "The easiest direction is c. Spins along [210] cost 0.0390 meV per magnetic atom more, and along b, the hardest, 0.0857. The barrier between the first two is K = 0.142 MJ/m³, to within about 0.034 from the k-points and how they are summed. The order has less symmetry than the crystal, and these directions are for one of its domains.", "In meV per magnetic atom, the energy along [210] less that along c is made of +0.0289 from spin–orbit coupling in second variation with smearing, −0.0026 from removing the smearing and +0.0127 from the dipolar fields between the atoms (without a sample's shape). Half the change in each element's spin–orbit energy is Ti +0.0038, Mn +0.0163, As +0.0093. That splits what two elements cause together equally between them, and would add up to the first part if second order were exact.", "Orbital moments are means over a site's atoms, projected on orthogonalised (Löwdin) atomic orbitals, in second variation, and positive where parallel to the atom's spin.", "The anisotropy field 2|K|/M would be 1.82 T and the hardness 2.15, but no field, magnetic hardness or energy product is given as a value where μ₀M is under 0.2 T.", "The dipolar part is summed over the spin density of the run without spin–orbit coupling. It leaves out each atom's field on itself, taking an atom to be all the points that lie nearest to it.", "In its projected form, r²SCAN sees the spin density only along the direction that is being tested, so a tilt of the spins away from that direction has no exchange field. Symmetry lets the spins cant when they lie along some of these directions. The projected form leaves out the energy of that canting, which can exceed the whole anisotropy, and reverse its sign.", "The finest k-mesh has 2,592 points. The directions' energies are summed on it by tetrahedra, which have no smearing but converge more slowly with the k-mesh. The density, the spin and orbital moments and the elements' shares have a Gaussian smearing of 0.1 eV. The PAW data and the cutoff, of 528 eV, are the defaults of the DFT code.", "The remaining notes are on the crystal's structure and ground state.", "The crystal lies 25 meV per atom above another structure of this formula, one built by analogy with a form of TiNiAs, in space group Pnma.", "The magnetic order is undecided, since the lowest states are too close to rank with confidence.", "In its magnetic order, a distortion strains the crystal by up to 0.3% and shifts atoms by up to 0.03 Å, which is averaged out in the structure that is given."]}, "run_times": {"this_property": ["r²SCAN single point (9 atoms, 324 k-points, spin-polarised): 91 s on 4 vCPUs (Intel Xeon).", "NumPy and SciPy, dipolar sum over the spin density: 8 s on 4 vCPUs (Intel Xeon).", "r²SCAN single point with force-theorem magnetic anisotropy, continued from the converged state (9 atoms, 324 k-points, 2,592-point k-mesh for the non-self-consistent bands, spin-polarised): 12 min on 4 vCPUs (Intel Xeon).", "Together these used 54 vCPU-minutes."]}}